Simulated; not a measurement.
{"material": "amorphous SiO₂/largely crystalline HfO₂ with an oxide layer of 75% P and 25% Sr", "family": "dipole layers between amorphous silica and largely crystalline hafnia", "design": {"dopant": "Sr", "codopant": "P", "share": 75}, "added_cations_1e14_per_cm2": {"P": 5.44, "Sr": 1.81}, "method": "Learned potentials made this structure. NEP89 quenched the two films, and PET-MAD relaxed them, and then, with every mass set to 25 u, melted the middle of the stack at 5000 K, held it at 3200 K for 4.5 ps, cooled it to 1400 K in 9 ps and then to 100 K, and relaxed it. r²SCAN at 500 eV (PAW, Γ point, dipole correction) then relaxed it for up to 12 steps, towards 0.12 eV/Å. Atoms tagged 0 stayed where the potentials put them, and those tagged 2 moved as one body. The undoped stacks' and crystalline oxides' values were calculated beforehand in the DFT code, with the same PAW files. A threshold shift is the vacuum step of a blank, which is the same stack with a layer of HfO₂, less this stack's. In trials with P alone, no chain of bonds joined the silica to the hafnia in 3 of 16 cells. The shift of such a cell is that of two separate faces with the oxide between them, and not of a bonded gate stack.", "check_against_measurements": "This method missed its check: for six elements, differences between mean shifts were 0.32 V off, where 0.25 was allowed and predicting no change gives 0.44. That supports a large change's direction, and not its size. The other quantities are unchecked. No measured shift was compared for P. Measured with Sr alone, in other stacks: the most negative of five caps of unknown dose (Kirsch et al., Applied Physics Letters, 2008), whose shifts were 0.25 to 0.6 V in size (Sivasubramani et al., VLSI Symposium 2007).", "limits": "There is no silicon channel, gate metal or fixed charge, and the layer was put at the interface by hand. The potentials have no explicit long-range electrostatics. PET-MAD's energies favour large dipoles more than r²SCAN's do, so it probably exaggerates differences between layers. The slab's free faces can set its gap. The melt's height is fixed by an assumed volume for each oxide, which the added thickness mostly repeats.", "note": "This is one small glass. Its step scatters from glass to glass by 0.6 to 1.2 V, depending on the layer, so only the mean of many is a prediction. A state's shares are as the DFT code divides it among the atoms, and another division would give other shares.", "zero_of_the_shifts": "The blank only adds HfO₂ to HfO₂, which should shift nothing, yet its vacuum step lies 0.26 ± 0.05 V from that of the stack with no layer, for an unknown cause. So the zero of these shifts is unsure by about that much, and those from the blank were mostly more negative than the measured ones.", "threshold_shift_of_all_cells_V": {"mean": -0.526, "standard_error": 0.096, "cells": 126, "mean_from_the_stack_with_no_layer": -0.262}, "r2SCAN": {"vacuum_step_hafnia_less_silica_eV": -1.441, "slab_gap_eV": 3.833, "highest_filled_state_shares": {"Si": 0.0, "O": 0.96, "Hf": 0.0, "P": 0.02, "Sr": 0.03}, "lowest_empty_state_shares": {"Si": 0.0, "O": 0.39, "Hf": 0.61, "P": 0.0, "Sr": 0.0}, "threshold_shift_V": -0.338, "largest_force_left_eV_per_angstrom": 0.128, "dopants": {"P": {"effective_coordination_number": 3.79, "oxygen_bond_angstrom": 1.536, "share_of_its_oxygens_on_Si": 0.0, "share_of_its_oxygens_on_Hf": 0.64}, "Sr": {"effective_coordination_number": 4.58, "oxygen_bond_angstrom": 2.489, "share_of_its_oxygens_on_Si": 0.09, "share_of_its_oxygens_on_Hf": 0.27}}, "Si_O_Si_bridges": 48, "oxygens_on_one_Si": 0, "O_O_bonds": 0}, "structure_from_the_learned_potentials": {"cell_angstrom": [10.5, 10.5, 30.0], "elements": "Si O O Si O O O O O O O O O O Si O O O O Si O Si O Si O O O Si O O Si O Si Si O O O O O Si O O Si Si Si Si Si O O O O O O Si Si O O O Si Si Si Si O O O O O O Si Si O O O O O Hf O O Hf Hf O O O Hf Hf O Hf O Hf O O Hf O O O O O O O O O O Hf Hf O Hf O Hf Hf Hf O O Hf O O O O O O O O Hf O O O O O O Hf O O Hf O Hf Hf O Hf O Hf Hf Hf O O O O O O P O P O P O P O O P O P O O O O O O Sr O O Sr", "tags": "0110000011001011011111110101001001100110111010111110011011000011000001101222211212122212221112222212212111211111211122111211212112221111222121221111111111111111111111111", "positions_angstrom": [[5.218, 5.362, 7.907], [1.197, 6.022, 11.498], [8.059, 3.868, 9.184], [4.324, 3.213, 6.018], [1.137, 1.319, 5.834], [6.629, 0.207, 6.036], [0.399, 10.289, 7.988], [4.559, 6.758, 7.348], [2.498, 4.438, 9.78], [2.701, 0.98, 12.548], [2.836, 3.386, 5.376], [2.194, 7.564, 6.564], [0.826, 8.077, 9.825], [7.838, 1.337, 8.153], [1.551, 3.231, 9.248], [9.502, 6.07, 9.965], [4.456, 1.588, 6.146], [9.091, 9.296, 9.759], [5.932, 6.884, 11.782], [9.232, 1.533, 11.94], [5.411, 5.479, 9.511], [4.472, 9.768, 9.303], [3.903, 0.284, 10.406], [6.403, 2.56, 11.787], [0.028, 6.51, 5.415], [9.346, 10.446, 12.202], [10.154, 7.907, 7.569], [0.096, 6.964, 10.797], [5.563, 3.87, 5.142], [4.366, 4.037, 7.44], [1.69, 2.137, 11.929], [4.326, 9.26, 6.195], [7.028, 4.199, 5.844], [9.385, 4.784, 8.992], [8.853, 6.518, 16.459], [3.38, 8.829, 8.56], [7.637, 2.713, 6.052], [5.474, 8.747, 10.042], [5.235, 1.612, 12.416], [1.472, 2.885, 6.112], [3.808, 5.62, 11.645], [7.316, 9.052, 11.828], [5.839, 8.49, 11.594], [0.607, 7.782, 6.245], [2.4, 4.944, 11.336], [0.201, 0.11, 6.366], [8.864, 9.14, 11.395], [6.053, 4.14, 11.694], [0.158, 2.084, 12.45], [7.864, 2.278, 12.534], [4.745, 9.462, 12.486], [1.792, 2.91, 7.704], [9.182, 0.542, 6.055], [5.335, 5.498, 11.148], [7.909, 2.265, 9.439], [9.522, 5.233, 7.465], [6.536, 2.039, 10.256], [1.713, 1.994, 10.29], [10.381, 8.952, 8.801], [7.81, 1.194, 6.552], [5.103, 0.162, 6.588], [3.623, 8.076, 7.134], [0.06, 3.783, 9.397], [9.133, 1.734, 10.339], [5.194, 0.178, 8.196], [0.514, 9.245, 5.531], [6.644, 5.122, 7.139], [0.252, 3.848, 5.639], [9.777, 5.136, 5.878], [4.155, 0.469, 11.987], [2.216, 3.634, 12.275], [8.309, 4.967, 5.156], [3.838, 2.06, 21.004], [5.47, 8.467, 23.034], [5.471, 5.748, 22.849], [1.973, 7.002, 24.431], [1.972, 5.749, 22.849], [4.182, 7.392, 17.646], [8.96, 5.697, 20.634], [5.468, 1.747, 24.422], [7.116, 9.799, 21.19], [3.718, 0.454, 24.787], [3.732, 9.937, 21.039], [7.219, 9.585, 23.32], [0.22, 4.34, 23.337], [1.967, 3.222, 23.04], [0.345, 8.586, 19.549], [7.216, 2.894, 24.857], [8.966, 1.747, 24.425], [8.969, 3.225, 23.044], [9.254, 4.572, 19.077], [3.561, 3.352, 19.494], [9.138, 1.761, 18.818], [7.218, 8.149, 24.853], [1.963, 0.499, 22.836], [8.973, 5.753, 22.855], [8.966, 0.5, 22.836], [1.971, 8.469, 23.033], [0.202, 4.54, 21.22], [0.217, 2.894, 24.858], [5.468, 0.496, 22.835], [10.112, 3.926, 14.822], [3.719, 4.337, 23.329], [1.947, 0.768, 20.697], [0.185, 1.89, 20.831], [3.671, 8.8, 19.233], [3.721, 8.151, 24.852], [1.776, 5.817, 20.768], [5.666, 5.89, 20.791], [0.147, 3.192, 19.134], [7.401, 7.084, 20.964], [3.752, 4.81, 21.142], [5.47, 7.001, 24.432], [2.096, 2.085, 19.143], [2.264, 7.46, 19.677], [7.181, 1.849, 20.773], [7.216, 0.452, 24.792], [3.723, 5.706, 24.804], [6.503, 6.725, 18.374], [5.851, 5.008, 14.17], [0.5, 3.265, 17.114], [3.72, 9.585, 23.316], [7.175, 4.621, 21.171], [5.084, 7.757, 20.228], [7.22, 5.706, 24.81], [0.094, 7.041, 20.829], [8.97, 8.472, 23.042], [0.278, 9.858, 21.178], [8.923, 0.845, 20.688], [5.47, 3.221, 23.038], [0.228, 5.706, 24.812], [1.966, 1.747, 24.424], [5.845, 7.444, 14.975], [5.543, 0.857, 20.837], [7.205, 8.469, 19.576], [8.904, 7.26, 18.977], [0.221, 9.587, 23.318], [0.215, 0.452, 24.793], [8.972, 7.004, 24.438], [8.765, 0.414, 17.309], [7.219, 4.339, 23.334], [0.691, 1.648, 15.189], [3.717, 2.895, 24.853], [0.224, 8.15, 24.851], [1.626, 9.82, 15.27], [6.616, 0.746, 17.02], [9.552, 10.218, 15.446], [10.308, 2.838, 15.817], [0.019, 8.177, 17.504], [5.178, 6.237, 17.809], [8.91, 2.229, 16.187], [5.125, 6.117, 14.871], [4.774, 5.133, 18.866], [0.497, 0.14, 15.769], [8.026, 8.794, 17.315], [9.711, 7.828, 11.854], [9.079, 7.627, 17.402], [8.929, 9.803, 19.335], [5.358, 0.551, 17.829], [4.198, 10.268, 17.241], [5.346, 5.448, 16.495], [3.646, 6.314, 14.721], [4.956, 1.844, 18.599], [1.923, 9.881, 19.195], [0.352, 0.39, 17.296], [7.889, 4.642, 15.404], [1.925, 4.554, 19.242], [5.724, 10.078, 19.071], [3.739, 8.727, 15.159]]}, "structure_after_r2SCAN": {"cell_angstrom": [10.5, 10.5, 30.0], "elements": "Si O O Si O O O O O O O O O O Si O O O O Si O Si O Si O O O Si O O Si O Si Si O O O O O Si O O Si Si Si Si Si O O O O O O Si Si O O O Si Si Si Si O O O O O O Si Si O O O O O Hf O O Hf Hf O O O Hf Hf O Hf O Hf O O Hf O O O O O O O O O O Hf Hf O Hf O Hf Hf Hf O O Hf O O O O O O O O Hf O O O O O O Hf O O Hf O Hf Hf O Hf O Hf Hf Hf O O O O O O P O P O P O P O O P O P O O O O O O Sr O O Sr", "tags": "0110000011001011011111110101001001100110111010111110011011000011000001101222211212122212221112222212212111211111211122111211212112221111222121221111111111111111111111111", "positions_angstrom": [[5.218, 5.362, 7.907], [1.191, 6.006, 11.491], [8.072, 3.871, 9.185], [4.324, 3.213, 6.018], [1.137, 1.319, 5.834], [6.629, 0.207, 6.036], [0.399, 10.289, 7.988], [4.559, 6.758, 7.348], [2.519, 4.448, 9.76], [2.697, 0.973, 12.511], [2.836, 3.386, 5.376], [2.194, 7.564, 6.564], [0.839, 8.075, 9.812], [7.838, 1.337, 8.153], [1.558, 3.242, 9.245], [9.499, 6.09, 9.957], [4.456, 1.588, 6.146], [9.112, 9.302, 9.769], [5.954, 6.894, 11.76], [9.252, 1.541, 11.942], [5.422, 5.448, 9.519], [4.477, 9.765, 9.301], [3.931, 0.265, 10.428], [6.41, 2.579, 11.823], [0.028, 6.51, 5.415], [9.386, 10.455, 12.211], [10.154, 7.907, 7.569], [0.107, 6.966, 10.784], [5.563, 3.87, 5.142], [4.366, 4.037, 7.44], [1.705, 2.138, 11.914], [4.326, 9.26, 6.195], [7.028, 4.199, 5.844], [9.392, 4.793, 8.995], [10.525, 7.178, 16.536], [3.38, 8.829, 8.56], [7.637, 2.713, 6.052], [5.496, 8.74, 10.011], [5.248, 1.61, 12.435], [1.472, 2.885, 6.112], [3.806, 5.656, 11.64], [7.349, 9.066, 11.783], [5.877, 8.498, 11.556], [0.607, 7.782, 6.245], [2.416, 4.95, 11.313], [0.201, 0.11, 6.366], [8.901, 9.148, 11.404], [6.006, 4.158, 11.806], [0.171, 2.123, 12.473], [7.879, 2.264, 12.534], [4.832, 9.468, 12.487], [1.792, 2.91, 7.704], [9.182, 0.542, 6.055], [5.339, 5.504, 11.157], [7.91, 2.27, 9.443], [9.522, 5.233, 7.465], [6.538, 2.096, 10.277], [1.703, 1.997, 10.276], [10.381, 8.952, 8.801], [7.81, 1.194, 6.552], [5.103, 0.162, 6.588], [3.623, 8.076, 7.134], [0.077, 3.811, 9.41], [9.138, 1.734, 10.341], [5.194, 0.178, 8.196], [0.514, 9.245, 5.531], [6.644, 5.122, 7.139], [0.252, 3.848, 5.639], [9.777, 5.136, 5.878], [4.169, 0.456, 12.013], [2.253, 3.63, 12.234], [8.309, 4.967, 5.156], [5.544, 2.751, 21.056], [7.205, 9.177, 23.091], [7.206, 6.458, 22.907], [3.708, 7.713, 24.488], [3.707, 6.459, 22.907], [5.975, 8.015, 17.703], [10.698, 6.375, 20.698], [7.203, 2.457, 24.48], [8.862, 10.506, 21.254], [5.453, 1.164, 24.845], [5.458, 10.624, 21.086], [8.954, 10.295, 23.377], [1.955, 5.05, 23.394], [3.702, 3.932, 23.098], [2.069, 9.268, 19.607], [8.951, 3.604, 24.914], [10.702, 2.457, 24.482], [10.704, 3.936, 23.101], [11.014, 5.234, 19.151], [5.262, 4.014, 19.523], [10.816, 2.412, 18.842], [8.954, 8.859, 24.91], [3.698, 1.209, 22.893], [10.709, 6.464, 22.913], [10.701, 1.21, 22.894], [3.707, 9.179, 23.09], [1.938, 5.25, 21.309], [1.952, 3.604, 24.916], [7.203, 1.206, 22.892], [11.762, 4.599, 14.834], [5.454, 5.047, 23.387], [3.663, 1.451, 20.742], [1.895, 2.574, 20.843], [5.399, 9.467, 19.298], [5.456, 8.861, 24.909], [3.505, 6.486, 20.816], [7.401, 6.562, 20.822], [1.861, 3.827, 19.11], [9.133, 7.777, 21.065], [5.482, 5.507, 21.18], [7.206, 7.711, 24.489], [3.813, 2.737, 19.166], [3.989, 8.126, 19.71], [8.895, 2.54, 20.829], [8.951, 1.163, 24.849], [5.458, 6.416, 24.862], [8.224, 7.28, 18.595], [7.474, 5.54, 14.148], [2.177, 3.89, 17.092], [5.456, 10.296, 23.373], [8.912, 5.313, 21.221], [6.803, 8.438, 20.315], [8.956, 6.416, 24.867], [1.83, 7.73, 20.877], [10.706, 9.182, 23.099], [2.006, 10.545, 21.235], [10.635, 1.522, 20.737], [7.205, 3.931, 23.095], [1.963, 6.417, 24.87], [3.701, 2.457, 24.481], [7.24, 8.034, 14.705], [7.26, 1.555, 20.894], [8.932, 9.144, 19.675], [10.612, 7.912, 19.049], [1.956, 10.298, 23.375], [1.95, 1.162, 24.85], [10.708, 7.714, 24.495], [10.41, 1.074, 17.34], [8.954, 5.05, 23.392], [2.261, 2.294, 15.13], [5.452, 3.605, 24.91], [1.96, 8.86, 24.909], [3.224, 10.486, 15.24], [8.27, 1.371, 17.047], [11.155, 10.855, 15.483], [11.936, 3.496, 15.813], [1.693, 8.848, 17.554], [6.957, 6.845, 17.86], [10.542, 2.905, 16.21], [6.712, 6.625, 14.837], [6.463, 5.716, 18.838], [2.103, 0.805, 15.757], [9.676, 9.426, 17.414], [9.752, 7.836, 11.864], [10.76, 8.281, 17.484], [10.661, 10.464, 19.396], [7.041, 1.171, 17.893], [5.88, 10.838, 17.372], [7.279, 6.187, 16.514], [5.222, 6.61, 14.972], [6.634, 2.472, 18.639], [3.64, 10.553, 19.249], [2.011, 1.069, 17.281], [9.558, 5.363, 15.357], [3.622, 5.207, 19.298], [7.473, 10.751, 19.146], [5.117, 9.075, 15.354]]}, "run_times": ["melt and quench of 2 cells with the learned potential PET-MAD, 64 runs (169 atoms): 3,320 to 8,867 s each on 4 vCPUs (AMD EPYC).", "r²SCAN relaxation, 127 runs (169 atoms): 142 to 1,340 s each on 16 vCPUs (AMD EPYC, Intel Xeon).", "HSE06 single point, 4 runs (169 atoms): 420 to 1,516 s each on 16 vCPUs (AMD EPYC, Intel Xeon)."]}